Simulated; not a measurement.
{"formula": "KMnAs", "space_group": "P4/nmm", "property": "relaxed structure and formation energy", "method": {"name": "r²SCAN+rVV10", "program": "dft", "known_error": "On compounds with a large volume per atom in our tests, it missed measured formation enthalpies by 0.06 eV per atom and volumes by 1.7% on average. Its competing phases and elements may have used one too. Put on one zero, their energies agreed within 0.13 meV per atom in nine of ten, but about one magnetic run in fifty ended in another state."}, "notes": ["A learned potential took the relaxation's first steps, and DFT finished it. No distortion of lower symmetry was looked for, except any that an order of spins or orbitals brings, so the crystal may be unstable against one.", "The hull is built from a list of measured and predicted phases of these elements, in the same method. Most of those were relaxed by a learned potential and then loosely by DFT, which in a few left the potential's cell as it was.", "In our tests the cohesive energies of 22 transition metals missed by 0.4 eV per atom on average, and a compound carries its elements' errors in proportion.", "Its gap is called direct or indirect in the zone of the magnetic cell, which is twice as large as the crystal's primitive cell and folds its bands.", "Without a U, the gap in r²SCAN+rVV10 of a compound with moments on an open d shell can be several times too narrow.", "r²SCAN+rVV10 can choose the wrong magnetic order, or give one to a crystal that really has none."], "structure": {"origin_choice": 2, "cell": {"a": 4.328, "c": 7.751}, "sites": [["K", "2c", 0.25, 0.25, 0.3547], ["Mn", "2a", 0.75, 0.25, 0], ["As", "2c", 0.25, 0.25, 0.8152]], "relaxed_in": "r²SCAN+rVV10", "before_relaxation": {"source": "a calculated one from the Materials Project", "space_group": "P4/nmm", "origin_choice": 2, "cell": {"a": 4.372, "c": 7.975}, "sites": [["K", "2c", 0.25, 0.25, 0.3471], ["Mn", "2a", 0.75, 0.25, 0], ["As", "2c", 0.25, 0.25, 0.8293]]}}, "values": {"formation_energy_eV_per_atom": -0.686, "energy_above_hull_meV_per_atom": 0, "cohesive_energy_eV_per_atom": 3.17, "band_gap_eV": 1.33, "gap_is_direct": true, "least_direct_gap_eV": 1.33, "density_g_per_cm3": 3.86, "volume_Å3_per_atom": 24.2, "magnetic_order": "antiferromagnetic", "kind_of_order_is_decided_in_this_method": true, "net_moment_μB_per_formula_unit": 0.0, "dimensions_of_bonding": 3, "is_polar": false, "nearest_neighbours_Å": {"Mn–As": 2.6, "K–As": 3.33}, "neighbours": {"K": "5 As (4 at 3.33 and 1 at 3.57 Å) and 4 Mn at 3.50 Å [1 more As at 4.18 Å]", "Mn": "4 As at 2.60 Å and 4 Mn at 3.06 Å [MnAs₄ tetrahedron]", "As": "4 Mn at 2.60 Å and 5 K (4 at 3.33 and 1 at 3.57 Å)"}, "shortest_distances_of_other_pairs_Å": {"K–K": 3.8}, "lowest_mixture_of_other_formulas": [{"formula": "KMn2As2", "space_group": "I4/mmm", "share_of_atoms": 0.667, "formation_energy_eV_per_atom": -0.613, "structure_is_by_analogy": true}, {"formula": "K3As", "space_group": "P6_3/mmc", "share_of_atoms": 0.267, "formation_energy_eV_per_atom": -0.468, "structure_is_from": "the Materials Project"}, {"formula": "Mn", "share_of_atoms": 0.067}], "energy_above_that_mixture_meV_per_atom": -152}, "measured": ["The measured magnetic order is antiferromagnetic, by neutron diffraction, on a polycrystal (quoted by Volný et al., arXiv:2109.03348, 2021).", "The measured ordered moment of its Mn atoms is 4.03 μB, at 14 K, by neutron diffraction (quoted by Beleanu et al., arXiv:1307.6404, 2013).", "A real order can be non-collinear, or repeat over a longer distance than any of the few arrangements that are calculated.", "An ordered moment that is measured by neutrons includes the orbital part, and in an antiferromagnet is lowered by zero-point fluctuations of the spins, while a calculated one is the spin within a sphere."], "notes_on_the_results": {"notes": ["Through its 4 As, Mn shares edges with 4 Mn, and corners with 4 Mn (Mn–As–Mn 113°). That count leaves out K.", "The formation energy is relative to bcc K, antiferromagnetic δ-Mn (lower in r²SCAN+rVV10 than its usual form) and grey As."]}, "run_times": {"relaxation_and_ground_state": ["r²SCAN+rVV10 single point, 7 runs (6 atoms, spin-polarised): from 7 s (64 k-points) to 19 s (576 k-points) on 4 vCPUs (AMD EPYC), summing to 95 s.", "r²SCAN+rVV10 single point, 7 runs (12 atoms, spin-polarised): from 8 s (147 k-points, light settings) to 10 s (144 k-points) on 16 vCPUs, summing to 66 s.", "r²SCAN+rVV10 relaxation, 3 runs (spin-polarised): from 7 s (6 atoms, 294 k-points, 2 steps) to 12 s (6 atoms, 294 k-points, 6 steps) on 16 vCPUs (AMD EPYC), summing to 29 s.", "r²SCAN+rVV10 single point with band energies, 2 runs (12 atoms, 144 k-points, spin-polarised): 12 s (bands at 16 k-points) and 15 s (bands at 42 k-points) on 16 vCPUs (AMD EPYC).", "Together these used 39 vCPU-minutes."]}}